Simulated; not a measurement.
{"material": "amorphous Ta₁O₁.₅₂N₀.₆₅ on GaN", "family": "amorphous insulators on GaN and silicon carbide", "design": {"channel": "GaN", "host": "Ta", "guest": null, "share": 0.2, "nitrogen": 0.3}, "what": "one periodic stack of amorphous Ta₁O₁.₅₂N₀.₆₅ and GaN(0001), with two interfaces", "formula": "Ga120Ta34H18N144O58", "method": "Quenched from the melt with the learned potential PET-MAD, and partly relaxed in r²SCAN with the channel's inner planes held. The barriers use this stack's line-up, HSE06 edges for the channel, and dielectric-dependent PBE0 edges for the vibrating glass. The channel is two mirrored halves, whose backs are capped with hydrogen and face each other across a gap.", "check_against_measurements": {"summary": "Barriers for holes were compared with 18 photoemission values from three groups, mostly of simple oxides on GaN. A change of insulator within one group's values was 0.63 eV off, against 1.03 eV for predicting no change, but among the metal oxides alone it was hardly better than predicting no change. Barriers for electrons failed the same check (1.6 eV off, no better than no change), and oxynitrides, the interface's own dipole and the other properties are unchecked.", "properties": {"barrier for holes": {"bar": "missed, with an error in a change of 0.63 eV, where 0.5 was allowed and predicting no change gives 1.03", "least_change_taken_as_resolved": "0.65 eV"}}, "failed": {"barrier for electrons": "an error in a change of 1.63 eV, against a bar of 0.50 and 1.60 for predicting no change"}}, "known_limit": "Against 12 measured cases on GaN and SiC, ten of this method's conduction edges were within about 0.8 eV, as often high as low. MgO's was about 3 eV too low, and that of an oxide of Al and Ti 1.5 eV too high. So a change in the barrier for electrons between insulators was no better than predicting none.", "caveats": ["By our own rule, a cell is partly crystallised if its cations' strongest Bragg peak is over half a perfect crystal's. Glassy ones have 0.15 to 0.4 of it, and some lie between.", "The hybrid's gaps of these glasses can miss those of real films by about 2 eV either way. Silica's is 9.9 eV against a measured 8.9 (Afanas'ev and Stesmans, 2000), and MgO's barriers on GaN are 2.3 eV for holes and 0.1 for electrons, against a measured 1.2 and 2.8 (Supardan and colleagues, 2019)."], "against_photoemission": "This very pair wasn't compared. In the check's Ta₂O₅ on GaN, the insulator's conduction edge over the channel's valence edge is 0.78 eV above one group's measured value, and the barrier for holes is 0.44 eV above one group's measured value. Nitrogen moves the valence edge, and this design may miss by another amount.", "quench_ps": 13.8, "partly_crystallised": false, "strongest_bragg_peak_of_the_cations": 0.205, "barriers_ev": {"electrons": 0.364, "holes": 0.296}, "r2scan_gap_at_one_k_point_ev": 2.351, "largest_force_left_ev_angstrom": 0.106, "structure_from_learned_potential": {"lattice_angstrom": [[9.567, 5.524, 0.0], [-9.567, 5.524, 0.0], [0.0, 0.0, 45.074]], "sites_fractional": [["Ga", 0.0037, 0.5015, 0.6229], ["Ga", 0.1632, 0.8325, 0.623], ["Ga", 0.0017, 0.0011, 0.6239], ["Ga", 0.165, 0.3328, 0.6199], ["Ga", 0.3329, 0.6688, 0.6216], ["Ga", 0.3339, 0.1645, 0.6194], ["Ga", 0.4971, 0.4982, 0.6197], ["Ga", 0.6662, 0.8374, 0.6247], ["Ga", 0.5009, 0.0007, 0.6237], ["Ga", 0.6636, 0.3326, 0.6214], ["Ga", 0.8313, 0.6653, 0.6227], ["Ga", 0.8348, 0.1731, 0.6239], ["N", 0.1655, 0.6685, 0.6076], ["N", 0.3314, 0.9961, 0.6079], ["N", 0.1666, 0.1658, 0.6078], ["N", 0.3315, 0.5015, 0.6076], ["N", 0.5024, 0.8351, 0.6083], ["N", 0.4992, 0.332, 0.6063], ["N", 0.6662, 0.6694, 0.6097], ["N", 0.8356, 0.0039, 0.6105], ["N", 0.6654, 0.1664, 0.6084], ["N", 0.8331, 0.4989, 0.6089], ["N", 0.9969, 0.8332, 0.6086], ["N", 0.9991, 0.3355, 0.607], ["Ga", 0.1664, 0.6669, 0.5648], ["Ga", 0.3333, 0.9984, 0.5648], ["Ga", 0.1661, 0.166, 0.5645], ["Ga", 0.3327, 0.5006, 0.5643], ["Ga", 0.5008, 0.834, 0.5652], ["Ga", 0.5003, 0.3329, 0.5638], ["Ga", 0.6674, 0.6682, 0.5653], ["Ga", 0.8338, 0.0008, 0.5661], ["Ga", 0.6664, 0.1661, 0.5652], ["Ga", 0.8337, 0.4997, 0.5652], ["Ga", 0.0001, 0.8336, 0.5652], ["Ga", 0.999, 0.3336, 0.5645], ["N", 0.0, 0.5, 0.5507], ["N", 0.1667, 0.8333, 0.5507], ["N", 0.0, 0.0, 0.5507], ["N", 0.1667, 0.3333, 0.5507], ["N", 0.3333, 0.6667, 0.5507], ["N", 0.3333, 0.1667, 0.5507], ["N", 0.5, 0.5, 0.5507], ["N", 0.6667, 0.8333, 0.5507], ["N", 0.5, 0.0, 0.5507], ["N", 0.6667, 0.3333, 0.5507], ["N", 0.8333, 0.6667, 0.5507], ["N", 0.8333, 0.1667, 0.5507], ["Ga", 0.0, 0.5, 0.5072], ["Ga", 0.1667, 0.8333, 0.5072], ["Ga", 0.0, 0.0, 0.5072], ["Ga", 0.1667, 0.3333, 0.5072], ["Ga", 0.3333, 0.6667, 0.5072], ["Ga", 0.3333, 0.1667, 0.5072], ["Ga", 0.5, 0.5, 0.5072], ["Ga", 0.6667, 0.8333, 0.5072], ["Ga", 0.5, 0.0, 0.5072], ["Ga", 0.6667, 0.3333, 0.5072], ["Ga", 0.8333, 0.6667, 0.5072], ["Ga", 0.8333, 0.1667, 0.5072], ["N", 0.1667, 0.6667, 0.493], ["N", 0.3333, 1.0, 0.493], ["N", 0.1667, 0.1667, 0.493], ["N", 0.3333, 0.5, 0.493], ["N", 0.5, 0.8333, 0.493], ["N", 0.5, 0.3333, 0.493], ["N", 0.6667, 0.6667, 0.493], ["N", 0.8333, 1.0, 0.493], ["N", 0.6667, 0.1667, 0.493], ["N", 0.8333, 0.5, 0.493], ["N", 0.0, 0.8333, 0.493], ["N", 1.0, 0.3333, 0.493], ["Ga", 0.1667, 0.6667, 0.4496], ["Ga", 0.3333, 1.0, 0.4496], ["Ga", 0.1667, 0.1667, 0.4496], ["Ga", 0.3333, 0.5, 0.4496], ["Ga", 0.5, 0.8333, 0.4496], ["Ga", 0.5, 0.3333, 0.4496], ["Ga", 0.6667, 0.6667, 0.4496], ["Ga", 0.8333, 1.0, 0.4496], ["Ga", 0.6667, 0.1667, 0.4496], ["Ga", 0.8333, 0.5, 0.4496], ["Ga", 0.0, 0.8333, 0.4496], ["Ga", 1.0, 0.3333, 0.4496], ["N", 0.0, 0.5, 0.4354], ["N", 0.1667, 0.8333, 0.4354], ["N", 0.0, 0.0, 0.4354], ["N", 0.1667, 0.3333, 0.4354], ["N", 0.3333, 0.6667, 0.4354], ["N", 0.3333, 0.1667, 0.4354], ["N", 0.5, 0.5, 0.4354], ["N", 0.6667, 0.8333, 0.4354], ["N", 0.5, 0.0, 0.4354], ["N", 0.6667, 0.3333, 0.4354], ["N", 0.8333, 0.6667, 0.4354], ["N", 0.8333, 0.1667, 0.4354], ["Ga", 0.0, 0.5, 0.392], ["Ga", 0.1667, 0.8333, 0.392], ["Ga", 0.0, 0.0, 0.392], ["Ga", 0.1667, 0.3333, 0.392], ["Ga", 0.3333, 0.6667, 0.392], ["Ga", 0.3333, 0.1667, 0.392], ["Ga", 0.5, 0.5, 0.392], ["Ga", 0.6667, 0.8333, 0.392], ["Ga", 0.5, 0.0, 0.392], ["Ga", 0.6667, 0.3333, 0.392], ["Ga", 0.8333, 0.6667, 0.392], ["Ga", 0.8333, 0.1667, 0.392], ["N", 0.1667, 0.6667, 0.3778], ["N", 0.3333, 1.0, 0.3778], ["N", 0.1667, 0.1667, 0.3778], ["N", 0.3333, 0.5, 0.3778], ["N", 0.5, 0.8333, 0.3778], ["N", 0.5, 0.3333, 0.3778], ["N", 0.6667, 0.6667, 0.3778], ["N", 0.8333, 1.0, 0.3778], ["N", 0.6667, 0.1667, 0.3778], ["N", 0.8333, 0.5, 0.3778], ["N", 0.0, 0.8333, 0.3778], ["N", 1.0, 0.3333, 0.3778], ["H", 0.3333, 1.0, 0.3552], ["H", 0.1667, 0.1667, 0.3552], ["H", 0.3333, 0.5, 0.3552], ["H", 0.5, 0.8333, 0.3552], ["H", 0.6667, 0.6667, 0.3552], ["H", 0.6667, 0.1667, 0.3552], ["H", 0.8333, 0.5, 0.3552], ["H", 0.0, 0.8333, 0.3552], ["H", 1.0, 0.3333, 0.3552], ["Ga", 0.9984, 0.5059, 0.0], ["Ga", 0.1717, 0.8396, 0.9976], ["Ga", 0.0059, 0.0056, 0.0011], ["Ga", 0.1681, 0.3386, 0.996], ["Ga", 0.3302, 0.6675, 0.0028], ["Ga", 0.3353, 0.1713, 0.9991], ["Ga", 0.4976, 0.5055, 0.9997], ["Ga", 0.6689, 0.8367, 0.0001], ["Ga", 0.4992, 0.9998, 0.0007], ["Ga", 0.6593, 0.329, 0.0028], ["Ga", 0.8337, 0.6718, 0.9989], ["Ga", 0.8303, 0.1708, 0.0007], ["N", 0.1649, 0.6718, 0.0148], ["N", 0.3344, 0.0042, 0.014], ["N", 0.1691, 0.1747, 0.0136], ["N", 0.3295, 0.5003, 0.0145], ["N", 0.5015, 0.8332, 0.0146], ["N", 0.4961, 0.3393, 0.0144], ["N", 0.6673, 0.669, 0.0137], ["N", 0.8366, 0.0056, 0.0138], ["N", 0.6645, 0.1644, 0.0165], ["N", 0.8274, 0.5008, 0.0136], ["N", 0.003, 0.8357, 0.0138], ["N", 0.0007, 0.3382, 0.0124], ["Ga", 0.1662, 0.6679, 0.0577], ["Ga", 0.3331, 0.0003, 0.0572], ["Ga", 0.1675, 0.1687, 0.057], ["Ga", 0.3323, 0.499, 0.0575], ["Ga", 0.5008, 0.8337, 0.0578], ["Ga", 0.4986, 0.3339, 0.0576], ["Ga", 0.6669, 0.6666, 0.0572], ["Ga", 0.834, 0.0009, 0.0574], ["Ga", 0.6665, 0.1659, 0.0586], ["Ga", 0.8328, 0.5005, 0.0573], ["Ga", 0.001, 0.8333, 0.0571], ["Ga", 0.0011, 0.3343, 0.0566], ["N", 0.0, 0.5, 0.0718], ["N", 0.1667, 0.8333, 0.0718], ["N", 0.0, 0.0, 0.0718], ["N", 0.1667, 0.3333, 0.0718], ["N", 0.3333, 0.6667, 0.0718], ["N", 0.3333, 0.1667, 0.0718], ["N", 0.5, 0.5, 0.0718], ["N", 0.6667, 0.8333, 0.0718], ["N", 0.5, 0.0, 0.0718], ["N", 0.6667, 0.3333, 0.0718], ["N", 0.8333, 0.6667, 0.0718], ["N", 0.8333, 0.1667, 0.0718], ["Ga", 0.0, 0.5, 0.1152], ["Ga", 0.1667, 0.8333, 0.1152], ["Ga", 0.0, 0.0, 0.1152], ["Ga", 0.1667, 0.3333, 0.1152], ["Ga", 0.3333, 0.6667, 0.1152], ["Ga", 0.3333, 0.1667, 0.1152], ["Ga", 0.5, 0.5, 0.1152], ["Ga", 0.6667, 0.8333, 0.1152], ["Ga", 0.5, 0.0, 0.1152], ["Ga", 0.6667, 0.3333, 0.1152], ["Ga", 0.8333, 0.6667, 0.1152], ["Ga", 0.8333, 0.1667, 0.1152], ["N", 0.1667, 0.6667, 0.1294], ["N", 0.3333, 1.0, 0.1294], ["N", 0.1667, 0.1667, 0.1294], ["N", 0.3333, 0.5, 0.1294], ["N", 0.5, 0.8333, 0.1294], ["N", 0.5, 0.3333, 0.1294], ["N", 0.6667, 0.6667, 0.1294], ["N", 0.8333, 1.0, 0.1294], ["N", 0.6667, 0.1667, 0.1294], ["N", 0.8333, 0.5, 0.1294], ["N", 0.0, 0.8333, 0.1294], ["N", 1.0, 0.3333, 0.1294], ["Ga", 0.1667, 0.6667, 0.1729], ["Ga", 0.3333, 1.0, 0.1729], ["Ga", 0.1667, 0.1667, 0.1729], ["Ga", 0.3333, 0.5, 0.1729], ["Ga", 0.5, 0.8333, 0.1729], ["Ga", 0.5, 0.3333, 0.1729], ["Ga", 0.6667, 0.6667, 0.1729], ["Ga", 0.8333, 1.0, 0.1729], ["Ga", 0.6667, 0.1667, 0.1729], ["Ga", 0.8333, 0.5, 0.1729], ["Ga", 0.0, 0.8333, 0.1729], ["Ga", 1.0, 0.3333, 0.1729], ["N", 0.0, 0.5, 0.1871], ["N", 0.1667, 0.8333, 0.1871], ["N", 0.0, 0.0, 0.1871], ["N", 0.1667, 0.3333, 0.1871], ["N", 0.3333, 0.6667, 0.1871], ["N", 0.3333, 0.1667, 0.1871], ["N", 0.5, 0.5, 0.1871], ["N", 0.6667, 0.8333, 0.1871], ["N", 0.5, 0.0, 0.1871], ["N", 0.6667, 0.3333, 0.1871], ["N", 0.8333, 0.6667, 0.1871], ["N", 0.8333, 0.1667, 0.1871], ["Ga", 0.0, 0.5, 0.2305], ["Ga", 0.1667, 0.8333, 0.2305], ["Ga", 0.0, 0.0, 0.2305], ["Ga", 0.1667, 0.3333, 0.2305], ["Ga", 0.3333, 0.6667, 0.2305], ["Ga", 0.3333, 0.1667, 0.2305], ["Ga", 0.5, 0.5, 0.2305], ["Ga", 0.6667, 0.8333, 0.2305], ["Ga", 0.5, 0.0, 0.2305], ["Ga", 0.6667, 0.3333, 0.2305], ["Ga", 0.8333, 0.6667, 0.2305], ["Ga", 0.8333, 0.1667, 0.2305], ["N", 0.1667, 0.6667, 0.2447], ["N", 0.3333, 1.0, 0.2447], ["N", 0.1667, 0.1667, 0.2447], ["N", 0.3333, 0.5, 0.2447], ["N", 0.5, 0.8333, 0.2447], ["N", 0.5, 0.3333, 0.2447], ["N", 0.6667, 0.6667, 0.2447], ["N", 0.8333, 1.0, 0.2447], ["N", 0.6667, 0.1667, 0.2447], ["N", 0.8333, 0.5, 0.2447], ["N", 0.0, 0.8333, 0.2447], ["N", 1.0, 0.3333, 0.2447], ["H", 0.3333, 1.0, 0.2673], ["H", 0.1667, 0.1667, 0.2673], ["H", 0.3333, 0.5, 0.2673], ["H", 0.5, 0.8333, 0.2673], ["H", 0.6667, 0.6667, 0.2673], ["H", 0.6667, 0.1667, 0.2673], ["H", 0.8333, 0.5, 0.2673], ["H", 0.0, 0.8333, 0.2673], ["H", 1.0, 0.3333, 0.2673], ["O", 0.1745, 0.6938, 0.9095], ["O", 0.9457, 0.6361, 0.8252], ["Ta", 0.7076, 0.2316, 0.691], ["Ta", 0.6368, 0.1526, 0.9404], ["Ta", 0.9784, 0.0914, 0.7449], ["O", 0.1655, 0.8712, 0.802], ["N", 0.494, 0.9704, 0.9585], ["O", 0.1283, 0.3147, 0.6599], ["O", 0.5737, 0.7204, 0.7289], ["O", 0.029, 0.2081, 0.8533], ["O", 0.3014, 0.0077, 0.9], ["O", 0.7712, 0.0208, 0.8422], ["O", 0.0323, 0.7231, 0.7243], ["O", 0.6211, 0.7619, 0.7813], ["O", 0.0097, 0.8609, 0.9156], ["Ta", 0.4584, 0.7557, 0.7613], ["O", 0.0963, 0.0098, 0.7288], ["N", 0.9045, 0.0914, 0.7829], ["Ta", 0.0619, 0.5185, 0.8876], ["O", 0.5326, 0.3745, 0.8222], ["O", 0.33, 0.69, 0.6617], ["N", 0.3513, 0.0578, 0.7681], ["O", 0.4034, 0.35, 0.7717], ["Ta", 0.0578, 0.2589, 0.9204], ["Ta", 0.9906, 0.6548, 0.6842], ["O", 0.53, 0.2157, 0.7134], ["O", 0.4913, 0.4537, 0.7165], ["N", 0.6701, 0.079, 0.7179], ["N", 0.2868, 0.9538, 0.7147], ["Ta", 0.1464, 0.1344, 0.8587], ["Ta", 0.6518, 0.8966, 0.705], ["O", 0.4333, 0.0977, 0.8222], ["O", 0.3083, 0.151, 0.9584], ["Ta", 0.9048, 0.1805, 0.8176], ["O", 0.988, 0.5506, 0.961], ["N", 0.7478, 0.5865, 0.7465], ["Ta", 0.3653, 0.9174, 0.8006], ["N", 0.9155, 0.5696, 0.9002], ["Ta", 0.3512, 0.8182, 0.9356], ["O", 0.0379, 0.0033, 0.6647], ["Ta", 0.3106, 0.3978, 0.7332], ["N", 0.5209, 0.9545, 0.7734], ["Ta", 0.4764, 0.032, 0.7359], ["N", 0.8447, 0.4008, 0.7122], ["O", 0.6704, 0.8555, 0.666], ["O", 0.8234, 0.2906, 0.8102], ["Ta", 0.7353, 0.8472, 0.8561], ["O", 0.6287, 0.3231, 0.663], ["Ta", 0.7979, 0.4509, 0.7504], ["O", 0.708, 0.8471, 0.9599], ["Ta", 0.1887, 0.0305, 0.93], ["O", 0.5403, 0.0316, 0.9017], ["O", 0.3138, 0.6663, 0.9615], ["Ta", 0.7568, 0.7607, 0.755], ["O", 0.8461, 0.656, 0.6639], ["O", 0.4274, 0.4618, 0.8985], ["O", 0.3892, 0.8893, 0.8479], ["O", 0.9688, 0.2129, 0.7179], ["Ta", 0.4642, 0.4168, 0.8585], ["O", 0.5881, 0.2498, 0.9664], ["O", 0.9522, 0.5161, 0.7762], ["N", 0.1526, 0.8284, 0.6669], ["Ta", 0.1505, 0.8767, 0.7532], ["Ta", 0.7515, 0.4141, 0.8816], ["N", 0.0874, 0.3784, 0.8072], ["Ta", 0.4498, 0.0695, 0.8695], ["O", 0.0249, 0.0034, 0.9597], ["N", 0.4928, 0.997, 0.6656], ["N", 0.4446, 0.8384, 0.7201], ["O", 0.6369, 0.2941, 0.7692], ["Ta", 0.0273, 0.3554, 0.6859], ["N", 0.1512, 0.1568, 0.9033], ["Ta", 0.2611, 0.3879, 0.8002], ["O", 0.3363, 0.1524, 0.6615], ["Ta", 0.4706, 0.2438, 0.7901], ["O", 0.3411, 0.5372, 0.765], ["N", 0.8403, 0.223, 0.6646], ["N", 0.3683, 0.5, 0.8355], ["O", 0.8583, 0.7097, 0.9574], ["O", 0.6194, 0.2306, 0.8619], ["Ta", 0.9858, 0.4828, 0.8173], ["O", 0.7768, 0.7525, 0.8274], ["O", 0.6746, 0.3131, 0.9154], ["O", 0.8922, 0.0716, 0.923], ["Ta", 0.1846, 0.0308, 0.6895], ["O", 0.1923, 0.4515, 0.9001], ["Ta", 0.8536, 0.8909, 0.934], ["O", 0.942, 0.3315, 0.9062], ["O", 0.2059, 0.4531, 0.7109], ["O", 0.2771, 0.2339, 0.7052], ["N", 0.0297, 0.5207, 0.6659], ["O", 0.7959, 0.1811, 0.9602], ["Ta", 0.0033, 0.6893, 0.9353], ["O", 0.365, 0.217, 0.8655], ["O", 0.6563, 0.5088, 0.8704], ["N", 0.3651, 0.7276, 0.8029], ["Ta", 0.3585, 0.527, 0.9301], ["O", 0.8979, 0.4111, 0.8568], ["N", 0.1525, 0.588, 0.8485], ["Ta", 0.3433, 0.8424, 0.683], ["O", 0.2493, 0.7808, 0.7622], ["O", 0.5459, 0.7563, 0.8583], ["Ta", 0.9739, 0.8129, 0.8159], ["O", 0.1624, 0.2611, 0.7582], ["O", 0.4775, 0.5287, 0.9594], ["Ta", 0.3548, 0.6797, 0.8419], ["O", 0.7699, 0.8211, 0.8955], ["N", 0.9515, 0.8462, 0.7733], ["O", 0.2322, 0.2197, 0.818], ["N", 0.1901, 0.8461, 0.954], ["O", 0.4218, 0.7108, 0.9133], ["N", 0.176, 0.3579, 0.9534], ["Ta", 0.4699, 0.3265, 0.686], ["N", 0.0323, 0.949, 0.8479], ["O", 0.471, 0.4511, 0.6589], ["N", 0.8187, 0.9182, 0.7264]]}, "structure_after_r2scan": {"lattice_angstrom": [[9.567, 5.524, 0.0], [-9.567, 5.524, 0.0], [0.0, 0.0, 45.074]], "sites_fractional": [["Ga", 0.0053, 0.5012, 0.6233], ["Ga", 0.1643, 0.8311, 0.6235], ["Ga", 0.0029, 0.9999, 0.6241], ["Ga", 0.1658, 0.3318, 0.6198], ["Ga", 0.3343, 0.6678, 0.6217], ["Ga", 0.3346, 0.1637, 0.6199], ["Ga", 0.4981, 0.497, 0.6207], ["Ga", 0.6675, 0.8366, 0.6253], ["Ga", 0.5007, 0.9987, 0.6238], ["Ga", 0.6643, 0.3314, 0.6218], ["Ga", 0.8329, 0.6647, 0.6231], ["Ga", 0.8357, 0.1729, 0.6244], ["N", 0.1671, 0.6681, 0.6078], ["N", 0.3319, 0.9954, 0.6081], ["N", 0.1675, 0.1649, 0.6079], ["N", 0.333, 0.5004, 0.6079], ["N", 0.5038, 0.8339, 0.6084], ["N", 0.4999, 0.331, 0.6067], ["N", 0.6673, 0.6684, 0.6101], ["N", 0.8366, 0.0033, 0.6108], ["N", 0.6661, 0.1655, 0.6086], ["N", 0.8341, 0.498, 0.6092], ["N", 0.9983, 0.8322, 0.6088], ["N", 0.0003, 0.3351, 0.6073], ["Ga", 0.1664, 0.667, 0.5649], ["Ga", 0.3332, 0.9984, 0.565], ["Ga", 0.1663, 0.1658, 0.5646], ["Ga", 0.3332, 0.5006, 0.5646], ["Ga", 0.501, 0.8339, 0.5653], ["Ga", 0.5003, 0.3328, 0.564], ["Ga", 0.6674, 0.6681, 0.5656], ["Ga", 0.8338, 0.0008, 0.5662], ["Ga", 0.6665, 0.1661, 0.5654], ["Ga", 0.8339, 0.4997, 0.5654], ["Ga", 0.0002, 0.8334, 0.5654], ["Ga", 0.9991, 0.3337, 0.5646], ["N", 0.0, 0.5, 0.5507], ["N", 0.1667, 0.8333, 0.5507], ["N", 0.0, 0.0, 0.5507], ["N", 0.1667, 0.3333, 0.5507], ["N", 0.3333, 0.6667, 0.5507], ["N", 0.3333, 0.1667, 0.5507], ["N", 0.5, 0.5, 0.5507], ["N", 0.6667, 0.8333, 0.5507], ["N", 0.5, 0.0, 0.5507], ["N", 0.6667, 0.3333, 0.5507], ["N", 0.8333, 0.6667, 0.5507], ["N", 0.8333, 0.1667, 0.5507], ["Ga", 0.0, 0.5, 0.5072], ["Ga", 0.1667, 0.8333, 0.5072], ["Ga", 0.0, 0.0, 0.5072], ["Ga", 0.1667, 0.3333, 0.5072], ["Ga", 0.3333, 0.6667, 0.5072], ["Ga", 0.3333, 0.1667, 0.5072], ["Ga", 0.5, 0.5, 0.5072], ["Ga", 0.6667, 0.8333, 0.5072], ["Ga", 0.5, 0.0, 0.5072], ["Ga", 0.6667, 0.3333, 0.5072], ["Ga", 0.8333, 0.6667, 0.5072], ["Ga", 0.8333, 0.1667, 0.5072], ["N", 0.1667, 0.6667, 0.493], ["N", 0.3333, 1.0, 0.493], ["N", 0.1667, 0.1667, 0.493], ["N", 0.3333, 0.5, 0.493], ["N", 0.5, 0.8333, 0.493], ["N", 0.5, 0.3333, 0.493], ["N", 0.6667, 0.6667, 0.493], ["N", 0.8333, 1.0, 0.493], ["N", 0.6667, 0.1667, 0.493], ["N", 0.8333, 0.5, 0.493], ["N", 0.0, 0.8333, 0.493], ["N", 1.0, 0.3333, 0.493], ["Ga", 0.1667, 0.6667, 0.4496], ["Ga", 0.3333, 1.0, 0.4496], ["Ga", 0.1667, 0.1667, 0.4496], ["Ga", 0.3333, 0.5, 0.4496], ["Ga", 0.5, 0.8333, 0.4496], ["Ga", 0.5, 0.3333, 0.4496], ["Ga", 0.6667, 0.6667, 0.4496], ["Ga", 0.8333, 1.0, 0.4496], ["Ga", 0.6667, 0.1667, 0.4496], ["Ga", 0.8333, 0.5, 0.4496], ["Ga", 0.0, 0.8333, 0.4496], ["Ga", 1.0, 0.3333, 0.4496], ["N", 0.0, 0.5, 0.4354], ["N", 0.1667, 0.8333, 0.4354], ["N", 0.0, 0.0, 0.4354], ["N", 0.1667, 0.3333, 0.4354], ["N", 0.3333, 0.6667, 0.4354], ["N", 0.3333, 0.1667, 0.4354], ["N", 0.5, 0.5, 0.4354], ["N", 0.6667, 0.8333, 0.4354], ["N", 0.5, 0.0, 0.4354], ["N", 0.6667, 0.3333, 0.4354], ["N", 0.8333, 0.6667, 0.4354], ["N", 0.8333, 0.1667, 0.4354], ["Ga", 0.0, 0.5, 0.392], ["Ga", 0.1667, 0.8333, 0.392], ["Ga", 0.0, 0.0, 0.392], ["Ga", 0.1667, 0.3333, 0.392], ["Ga", 0.3333, 0.6667, 0.392], ["Ga", 0.3333, 0.1667, 0.392], ["Ga", 0.5, 0.5, 0.392], ["Ga", 0.6667, 0.8333, 0.392], ["Ga", 0.5, 0.0, 0.392], ["Ga", 0.6667, 0.3333, 0.392], ["Ga", 0.8333, 0.6667, 0.392], ["Ga", 0.8333, 0.1667, 0.392], ["N", 0.1667, 0.6667, 0.3778], ["N", 0.3333, 1.0, 0.3778], ["N", 0.1667, 0.1667, 0.3778], ["N", 0.3333, 0.5, 0.3778], ["N", 0.5, 0.8333, 0.3778], ["N", 0.5, 0.3333, 0.3778], ["N", 0.6667, 0.6667, 0.3778], ["N", 0.8333, 1.0, 0.3778], ["N", 0.6667, 0.1667, 0.3778], ["N", 0.8333, 0.5, 0.3778], ["N", 0.0, 0.8333, 0.3778], ["N", 1.0, 0.3333, 0.3778], ["H", 0.3333, 1.0, 0.3552], ["H", 0.1667, 0.1667, 0.3552], ["H", 0.3333, 0.5, 0.3552], ["H", 0.5, 0.8333, 0.3552], ["H", 0.6667, 0.6667, 0.3552], ["H", 0.6667, 0.1667, 0.3552], ["H", 0.8333, 0.5, 0.3552], ["H", 0.0, 0.8333, 0.3552], ["H", 1.0, 0.3333, 0.3552], ["Ga", 0.9989, 0.503, 0.0009], ["Ga", 0.1724, 0.8362, 0.9973], ["Ga", 0.0056, 0.0019, 0.001], ["Ga", 0.1673, 0.3356, 0.9962], ["Ga", 0.3318, 0.6669, 0.9997], ["Ga", 0.3348, 0.1681, 0.9998], ["Ga", 0.4969, 0.5029, 0.9992], ["Ga", 0.6692, 0.8338, 0.9999], ["Ga", 0.4976, 0.9956, 0.0007], ["Ga", 0.6605, 0.3271, 0.0031], ["Ga", 0.8335, 0.6686, 0.9994], ["Ga", 0.8301, 0.1672, 0.0008], ["N", 0.168, 0.6697, 0.0142], ["N", 0.3339, 0.0013, 0.0142], ["N", 0.1687, 0.1718, 0.0136], ["N", 0.3295, 0.4998, 0.0137], ["N", 0.5014, 0.8299, 0.0141], ["N", 0.4965, 0.3371, 0.0141], ["N", 0.6666, 0.6659, 0.0137], ["N", 0.8369, 0.0023, 0.0137], ["N", 0.6639, 0.1612, 0.0165], ["N", 0.8281, 0.4988, 0.014], ["N", 0.0034, 0.8328, 0.0138], ["N", 0.0003, 0.3349, 0.0128], ["Ga", 0.1675, 0.6681, 0.0573], ["Ga", 0.333, 0.9998, 0.0573], ["Ga", 0.1672, 0.1683, 0.057], ["Ga", 0.3322, 0.4996, 0.057], ["Ga", 0.5002, 0.8327, 0.0574], ["Ga", 0.4986, 0.334, 0.0575], ["Ga", 0.6666, 0.6662, 0.0572], ["Ga", 0.8339, 0.0004, 0.0574], ["Ga", 0.6662, 0.1653, 0.0586], ["Ga", 0.8328, 0.5004, 0.0576], ["Ga", 0.0012, 0.8331, 0.0571], ["Ga", 0.0009, 0.3336, 0.0568], ["N", 0.0, 0.5, 0.0718], ["N", 0.1667, 0.8333, 0.0718], ["N", 0.0, 0.0, 0.0718], ["N", 0.1667, 0.3333, 0.0718], ["N", 0.3333, 0.6667, 0.0718], ["N", 0.3333, 0.1667, 0.0718], ["N", 0.5, 0.5, 0.0718], ["N", 0.6667, 0.8333, 0.0718], ["N", 0.5, 0.0, 0.0718], ["N", 0.6667, 0.3333, 0.0718], ["N", 0.8333, 0.6667, 0.0718], ["N", 0.8333, 0.1667, 0.0718], ["Ga", 0.0, 0.5, 0.1152], ["Ga", 0.1667, 0.8333, 0.1152], ["Ga", 0.0, 0.0, 0.1152], ["Ga", 0.1667, 0.3333, 0.1152], ["Ga", 0.3333, 0.6667, 0.1152], ["Ga", 0.3333, 0.1667, 0.1152], ["Ga", 0.5, 0.5, 0.1152], ["Ga", 0.6667, 0.8333, 0.1152], ["Ga", 0.5, 0.0, 0.1152], ["Ga", 0.6667, 0.3333, 0.1152], ["Ga", 0.8333, 0.6667, 0.1152], ["Ga", 0.8333, 0.1667, 0.1152], ["N", 0.1667, 0.6667, 0.1294], ["N", 0.3333, 1.0, 0.1294], ["N", 0.1667, 0.1667, 0.1294], ["N", 0.3333, 0.5, 0.1294], ["N", 0.5, 0.8333, 0.1294], ["N", 0.5, 0.3333, 0.1294], ["N", 0.6667, 0.6667, 0.1294], ["N", 0.8333, 1.0, 0.1294], ["N", 0.6667, 0.1667, 0.1294], ["N", 0.8333, 0.5, 0.1294], ["N", 0.0, 0.8333, 0.1294], ["N", 1.0, 0.3333, 0.1294], ["Ga", 0.1667, 0.6667, 0.1729], ["Ga", 0.3333, 1.0, 0.1729], ["Ga", 0.1667, 0.1667, 0.1729], ["Ga", 0.3333, 0.5, 0.1729], ["Ga", 0.5, 0.8333, 0.1729], ["Ga", 0.5, 0.3333, 0.1729], ["Ga", 0.6667, 0.6667, 0.1729], ["Ga", 0.8333, 1.0, 0.1729], ["Ga", 0.6667, 0.1667, 0.1729], ["Ga", 0.8333, 0.5, 0.1729], ["Ga", 0.0, 0.8333, 0.1729], ["Ga", 1.0, 0.3333, 0.1729], ["N", 0.0, 0.5, 0.1871], ["N", 0.1667, 0.8333, 0.1871], ["N", 0.0, 0.0, 0.1871], ["N", 0.1667, 0.3333, 0.1871], ["N", 0.3333, 0.6667, 0.1871], ["N", 0.3333, 0.1667, 0.1871], ["N", 0.5, 0.5, 0.1871], ["N", 0.6667, 0.8333, 0.1871], ["N", 0.5, 0.0, 0.1871], ["N", 0.6667, 0.3333, 0.1871], ["N", 0.8333, 0.6667, 0.1871], ["N", 0.8333, 0.1667, 0.1871], ["Ga", 0.0, 0.5, 0.2305], ["Ga", 0.1667, 0.8333, 0.2305], ["Ga", 0.0, 0.0, 0.2305], ["Ga", 0.1667, 0.3333, 0.2305], ["Ga", 0.3333, 0.6667, 0.2305], ["Ga", 0.3333, 0.1667, 0.2305], ["Ga", 0.5, 0.5, 0.2305], ["Ga", 0.6667, 0.8333, 0.2305], ["Ga", 0.5, 0.0, 0.2305], ["Ga", 0.6667, 0.3333, 0.2305], ["Ga", 0.8333, 0.6667, 0.2305], ["Ga", 0.8333, 0.1667, 0.2305], ["N", 0.1667, 0.6667, 0.2447], ["N", 0.3333, 1.0, 0.2447], ["N", 0.1667, 0.1667, 0.2447], ["N", 0.3333, 0.5, 0.2447], ["N", 0.5, 0.8333, 0.2447], ["N", 0.5, 0.3333, 0.2447], ["N", 0.6667, 0.6667, 0.2447], ["N", 0.8333, 1.0, 0.2447], ["N", 0.6667, 0.1667, 0.2447], ["N", 0.8333, 0.5, 0.2447], ["N", 0.0, 0.8333, 0.2447], ["N", 1.0, 0.3333, 0.2447], ["H", 0.3333, 1.0, 0.2673], ["H", 0.1667, 0.1667, 0.2673], ["H", 0.3333, 0.5, 0.2673], ["H", 0.5, 0.8333, 0.2673], ["H", 0.6667, 0.6667, 0.2673], ["H", 0.6667, 0.1667, 0.2673], ["H", 0.8333, 0.5, 0.2673], ["H", 0.0, 0.8333, 0.2673], ["H", 1.0, 0.3333, 0.2673], ["O", 0.1644, 0.6831, 0.9103], ["O", 0.9585, 0.631, 0.8258], ["Ta", 0.7119, 0.2297, 0.6917], ["Ta", 0.6362, 0.143, 0.9412], ["Ta", 0.9813, 0.0882, 0.7446], ["O", 0.1717, 0.8754, 0.8051], ["N", 0.488, 0.9673, 0.9586], ["O", 0.1323, 0.313, 0.6601], ["O", 0.5777, 0.7149, 0.7308], ["O", 0.0358, 0.2028, 0.855], ["O", 0.3048, 0.98, 0.9037], ["O", 0.7822, 0.0106, 0.8421], ["O", 0.0381, 0.719, 0.7247], ["O", 0.6247, 0.7623, 0.7832], ["O", 0.008, 0.8496, 0.9157], ["Ta", 0.4633, 0.7498, 0.7632], ["O", 0.0976, 0.0046, 0.7285], ["N", 0.9066, 0.0816, 0.7827], ["Ta", 0.0615, 0.5076, 0.8879], ["O", 0.5289, 0.3622, 0.8239], ["O", 0.3299, 0.6841, 0.662], ["N", 0.3506, 0.0536, 0.7687], ["O", 0.4053, 0.3458, 0.7732], ["Ta", 0.0557, 0.2459, 0.9199], ["Ta", 0.9922, 0.6507, 0.6851], ["O", 0.5316, 0.209, 0.7134], ["O", 0.4945, 0.4466, 0.7179], ["N", 0.6705, 0.0725, 0.7183], ["N", 0.2897, 0.9478, 0.7155], ["Ta", 0.1434, 0.1202, 0.8595], ["Ta", 0.6547, 0.8909, 0.706], ["O", 0.4366, 0.0898, 0.823], ["O", 0.3097, 0.1437, 0.9591], ["Ta", 0.9112, 0.1712, 0.8178], ["O", 0.9886, 0.5432, 0.9619], ["N", 0.7485, 0.5827, 0.7488], ["Ta", 0.3638, 0.9061, 0.8024], ["N", 0.9057, 0.5467, 0.9025], ["Ta", 0.3604, 0.8371, 0.9285], ["O", 0.0425, 0.002, 0.6646], ["Ta", 0.3135, 0.3925, 0.7343], ["N", 0.518, 0.9481, 0.774], ["Ta", 0.4785, 0.0259, 0.7364], ["N", 0.8442, 0.3998, 0.7129], ["O", 0.6719, 0.8516, 0.6666], ["O", 0.8311, 0.2816, 0.8108], ["Ta", 0.7538, 0.8378, 0.8551], ["O", 0.6309, 0.3175, 0.6633], ["Ta", 0.8003, 0.447, 0.7518], ["O", 0.7067, 0.8402, 0.9597], ["Ta", 0.188, 0.0176, 0.932], ["O", 0.5323, 0.0038, 0.9031], ["O", 0.3258, 0.6697, 0.9579], ["Ta", 0.7599, 0.7575, 0.757], ["O", 0.851, 0.6553, 0.6643], ["O", 0.4267, 0.4625, 0.8986], ["O", 0.3914, 0.8825, 0.8494], ["O", 0.9691, 0.2108, 0.7181], ["Ta", 0.4629, 0.4052, 0.8614], ["O", 0.6034, 0.2552, 0.9659], ["O", 0.9564, 0.5075, 0.7768], ["N", 0.1557, 0.8253, 0.6674], ["Ta", 0.1553, 0.876, 0.7543], ["Ta", 0.75, 0.3972, 0.8822], ["N", 0.0937, 0.3675, 0.8083], ["Ta", 0.4564, 0.0656, 0.8695], ["O", 0.0253, 0.9956, 0.9596], ["N", 0.4913, 0.9905, 0.6658], ["N", 0.4475, 0.8313, 0.721], ["O", 0.6396, 0.2894, 0.7704], ["Ta", 0.035, 0.3549, 0.6864], ["N", 0.1543, 0.145, 0.9035], ["Ta", 0.2713, 0.3824, 0.8021], ["O", 0.3381, 0.1493, 0.6619], ["Ta", 0.4719, 0.2364, 0.7914], ["O", 0.3425, 0.5315, 0.7662], ["N", 0.843, 0.2215, 0.6651], ["N", 0.3701, 0.4912, 0.8374], ["O", 0.8561, 0.702, 0.9578], ["O", 0.6331, 0.2049, 0.8609], ["Ta", 0.9935, 0.474, 0.8178], ["O", 0.7771, 0.7313, 0.8254], ["O", 0.6434, 0.2823, 0.9126], ["O", 0.8917, 0.0588, 0.9221], ["Ta", 0.1865, 0.0248, 0.6897], ["O", 0.1891, 0.4403, 0.9006], ["Ta", 0.8497, 0.8768, 0.9336], ["O", 0.9368, 0.3163, 0.9057], ["O", 0.2079, 0.4496, 0.7121], ["O", 0.2798, 0.2304, 0.7056], ["N", 0.0329, 0.5182, 0.6663], ["O", 0.7966, 0.1691, 0.9602], ["Ta", 0.0013, 0.679, 0.9359], ["O", 0.371, 0.2001, 0.8683], ["O", 0.6571, 0.4932, 0.8708], ["N", 0.3698, 0.7219, 0.8052], ["Ta", 0.35, 0.5292, 0.9315], ["O", 0.9024, 0.4074, 0.8571], ["N", 0.1582, 0.5771, 0.8496], ["Ta", 0.3462, 0.8365, 0.6837], ["O", 0.2455, 0.7744, 0.7647], ["O", 0.5619, 0.7505, 0.8555], ["Ta", 0.976, 0.8028, 0.8164], ["O", 0.165, 0.2521, 0.7579], ["O", 0.4717, 0.5231, 0.9589], ["Ta", 0.3647, 0.6761, 0.8447], ["O", 0.7654, 0.8025, 0.8958], ["N", 0.9597, 0.8404, 0.7737], ["O", 0.2374, 0.2103, 0.8198], ["N", 0.1877, 0.841, 0.954], ["O", 0.4085, 0.7093, 0.9079], ["N", 0.1721, 0.3518, 0.9533], ["Ta", 0.4723, 0.3226, 0.6867], ["N", 0.0073, 0.9365, 0.849], ["O", 0.4756, 0.4491, 0.6598], ["N", 0.8216, 0.9122, 0.7272]]}, "definitions": "The barrier for holes is the channel's valence edge less the insulator's, and that for electrons is the insulator's conduction edge less the channel's. By our own rule, the glass's valence edge passes over one filled level for every 20 anions, which in oxides usually puts it 0.2 to 0.7 eV under the highest, and with nitrogen can put it further. Its conduction edge passes over up to as many empty levels that are spread over fewer than ten atoms.", "run_times": ["r²SCAN and HSE06 on the channel's crystal (4 atoms): 11 s on 16 vCPUs (Intel Xeon).", "melt, quench and vibrations of the glass with PET-MAD, 6 runs (98 atoms): 1,614 to 2,679 s each on 4 vCPUs (AMD EPYC).", "r²SCAN relaxation of the glass in the DFT code, 6 runs (98 atoms): 198 to 735 s each on 16 vCPUs (AMD EPYC, Intel Xeon).", "levels of the glass in the DFT code, once with HSE06 and twice with dielectric-dependent PBE0, 6 runs (98 atoms): 195 to 745 s each on 16 vCPUs (AMD EPYC, Intel Xeon).", "melt and quench of the insulator on the channel with PET-MAD, 10 runs (284 atoms): 784 to 1,603 s each on 16 vCPUs (AMD EPYC, Intel Xeon).", "r²SCAN relaxation of the stack in the DFT code, 10 runs (374 atoms): 345 to 766 s each on 16 vCPUs (AMD EPYC)."]}